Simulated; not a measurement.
{"formula": "SrMnIrGe2", "space_group": "I-4m2", "property": "magnetic ground state among collinear orders", "method": {"name": "r²SCAN", "program": "dft", "known_error": "On metals of V to Ni other than oxides and halides in our tests, it told rightly whether a magnet has a net moment or is an antiferromagnet in 82 of 96, made strong magnets' net moments 14% too large on average, and gave moments to 13 of 22 that have no magnetic order. Its competing phases and elements may have used one too. Put on one zero, their energies agreed within 0.13 meV per atom in nine of ten, but about one magnetic run in fifty ended in another state."}, "notes": ["The moments are spins alone, and a site's is that within a sphere whose radius is about 0.4 of its atom's shortest bond.", "The values with spin–orbit coupling rest on a further run, with no atom moved and the spins started along c. All the others leave it out.", "Plain r²SCAN's moments in the antiferromagnetic metals that we tested were about right where the measured ones are large, but 1 to 2 μB too high where those are about 2 μB or less. Plain r²SCAN also gives moments, small or large, to many metals that have no magnetic order."], "caution": "Some of these results are doubtful; see the notes after them.", "values": {"magnetic_order": "antiferromagnetic", "kind_of_order_is_decided_in_this_method": true, "net_moment_μB_per_formula_unit": 0.0, "site_moments_μB": {"Mn": [3.45, -3.45], "Ir": [0.13, -0.13, 0.0], "Ge": [0.08, -0.08, 0.0]}, "with_spin_orbit": {"sizes_of_spin_moments_μB": {"Mn": 3.44}}, "without_it_on_the_same_k_points": {"sizes_of_spin_moments_μB": {"Mn": 3.45}}, "list_of_orders": [{"order": "the ground state's order (spins opposed in 1/4 of the Mn–Mn pairs at 4.15 Å and 3/4 at 6.29 Å)", "energy_meV_per_magnetic_atom": -14.3}, {"order": "spins opposed in 1/4 of the Mn–Mn pairs at 4.15 Å and 1/4 at 6.29 Å", "energy_meV_per_magnetic_atom": -12.5}, {"order": "spins opposed in half of the Mn–Mn pairs at 4.15 Å and half at 6.29 Å", "energy_meV_per_magnetic_atom": -4.7}, {"order": "parallel spins", "energy_meV_per_magnetic_atom": 0}, {"order": "spins opposed in all of the Mn–Mn pairs at 4.15 Å and half at 6.29 Å", "energy_meV_per_magnetic_atom": 237}]}, "structure": {"cell": {"a": 4.138, "c": 11.2}, "sites": [["Sr", "2a", 0, 0, 0], ["Mn", "2c", 0, 0.5, 0.25], ["Ir", "2d", 0, 0.5, 0.75], ["Ge", "4e", 0, 0, 0.3742]], "relaxed_in": "r²SCAN", "starting_structure": "a calculated one from the Alexandria database"}, "ground_state": {"method": "r²SCAN", "program": "dft", "energy_above_hull_meV_per_atom": 26}, "notes_on_the_results": {"notes": ["By their coarse meshes of k-points, the list's energies can be several meV off.", "Spins are opposed in 1/4 of the Mn–Mn pairs at 4.14 Å and in half at 5.85 Å.", "This is the lowest state found from eight collinear starts. The list's distances and energies, per Mn, are from rougher runs with fewer k-points, on the structure relaxed from parallel spins. With the two compared states relaxed and with the full k-points, this state lies 18.9 meV per Mn below parallel spins. The list leaves out further states, from +2.6 up.", "In its magnetic order, a distortion shifts atoms by up to 0.03 Å, which is averaged out in the structure that is given."]}}